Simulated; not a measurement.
{"formula": "Sr3Ga3TaSi2O14", "space_group": "P321", "property": "relaxed structure and ground state", "method": {"name": "PBE+D3", "program": "dft", "in_general": "The crystal is relaxed with density functional theory in a plane-wave PAW code, using PBE+D3, with spin. That is PBE, a GGA functional, with the D3(BJ) correction for dispersion forces. DFT starts from a learned potential's guess (PET-MAD or PET-OMat) where that lies near the starting structure, and from the starting structure too where the guess goes far. A few collinear magnetic orders are tried wherever a moment survives, and the relaxation keeps the starting symmetry unless such an order lowers it. All this is at 0 K, for perfectly ordered crystals, without zero-point energy, spin–orbit coupling or a Hubbard U."}, "structure": {"cell": {"a": 8.331, "c": 5.096}, "sites": [["Sr", "3e", 0.428, 0, 0], ["Ga", "3f", 0.7462, 0, 0.5], ["Ta", "1a", 0, 0, 0], ["Si", "2d", "1/3", "2/3", 0.5367], ["O", "2d", "1/3", "2/3", 0.2214], ["O", "6g", 0.0931, 0.2224, 0.2308], ["O", "6g", 0.1659, 0.6913, 0.673]], "relaxed_in": "PBE+D3", "starting_structure": "a measured one from the Crystallography Open Database", "before_relaxation": {"space_group": "P321", "cell": {"a": 8.293, "c": 5.078}, "sites": [["Sr", "3e", 0.4292, 0, 0], ["Ga", "3f", 0.7464, 0, 0.5], ["Ta", "1a", 0, 0, 0], ["Si", "2d", "1/3", "2/3", 0.5341], ["O", "2d", "1/3", "2/3", 0.219], ["O", "6g", 0.0945, 0.2208, 0.2307], ["O", "6g", 0.1675, 0.6933, 0.669]]}}, "values": {"volume_Å3_per_atom": 13.32, "density_g_per_cm3": 5.06, "formation_energy_eV_per_atom": -2.727, "band_gap_eV": 3.99, "least_direct_gap_eV": 4.05, "magnetic_order": "none"}, "measured": ["Measured at an unlisted temperature: a = 8.293 Å and c = 5.078 Å (Takeda et al., Materials Research Bulletin 35, 245, 2000; COD 1526739). The relaxed volume is 1.3% larger. In the measured cell, the relaxed fractional coordinates put every atom within 0.03 Å of its measured place."], "notes_on_the_results": {"notes": ["Relaxed Sr₃Ga₃TaSi₂O₁₄: space group P321, 23 atoms in the primitive cell, 13.32 Å³ per atom, 5.06 g/cm³", "Neighbours: Sr has 8 O at 2.50 to 2.92 Å. Ga has 4 O (2 at 1.84 and 2 at 1.88 Å) [GaO₄ tetrahedron, angles 104 to 128°]. Ta has 6 O at 1.99 Å [TaO₆ octahedron, angles 86 to 98°]. Si has 4 O (1 at 1.61 and 3 at 1.66 Å) [SiO₄ tetrahedron, angles 104 to 115°]. O1 has 1 Si at 1.61 Å and 3 Sr at 2.72 Å. O2 has 1 Ga at 1.84 Å, 1 Ta at 1.99 Å (Ga–O–Ta 119°) and 1 Sr at 2.50 Å. O3 has 1 Si at 1.66 Å, 1 Ga at 1.88 Å (Si–O–Ga 127°) and 2 Sr at 2.54 and 2.92 Å. The shortest Ga–Si distance is 3.17 Å, Ga–Ta 3.31 Å, Sr–Si 3.42 Å, Sr–Ta 3.57 Å, Ga–Ga 3.66 Å and Sr–Ga 3.68 Å.", "Formation energy: −2.727 eV per atom, from fcc Sr (space group Fm-3m), α-Ga (space group Cmce), bcc Ta (space group Im-3m), Si (space group Fd-3m) and O₂ molecules.", "Magnetism: no moments survive from a start with parallel spins.", "Band gap (PBE+D3): 3.99 eV, indirect, from a point near k = (0, 0, 0.33) to Γ. The least direct gap is 4.05 eV, at Γ. Here k is in the reciprocal axes of the conventional cell."]}, "run_times": {"this_calculation": ["PBE+D3 single point, 2 runs (23 atoms): 18 s (36 k-points, spin-polarised) and 25 s (180 k-points) on 4 vCPUs (AMD EPYC).", "PBE+D3 relaxation (23 atoms, 36 k-points, 6 steps): 20 s on 4 vCPUs (AMD EPYC).", "PBE+D3 single point with band energies (23 atoms, 36 k-points, bands at 58 k-points): 9 s on 16 vCPUs (AMD EPYC).", "PBE+D3 single point with band energies (23 atoms, 36 k-points, bands at 36 k-points): 26 s on 4 vCPUs (AMD EPYC).", "s-dftd3, D3 dispersion energies at several volumes (23 atoms): 1 s on 4 vCPUs (Intel Xeon).", "Together these used 8.4 vCPU-minutes."]}}